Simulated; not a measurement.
{"material": "amorphous SiO₂/largely crystalline HfO₂ with an oxide layer of 75% Ga and 25% Al", "family": "dipole layers between amorphous silica and largely crystalline hafnia", "design": {"dopant": "Al", "codopant": "Ga", "share": 75}, "added_cations_1e14_per_cm2": {"Al": 1.81, "Ga": 5.44}, "method": "Learned potentials made this structure. NEP89 quenched the two films, and PET-MAD relaxed them, and then, with every mass set to 25 u, melted the middle of the stack at 5000 K, held it at 3200 K for 4.5 ps, cooled it to 1400 K in 9 ps and then to 100 K, and relaxed it. r²SCAN at 500 eV (PAW, Γ point, dipole correction) then relaxed it for up to 12 steps, towards 0.12 eV/Å. Atoms tagged 0 stayed where the potentials put them, and those tagged 2 moved as one body. The undoped stacks' and crystalline oxides' values were calculated beforehand in the DFT code, with the same PAW files. A threshold shift is the vacuum step of a blank, which is the same stack with a layer of HfO₂, less this stack's.", "check_against_measurements": "This method missed its check: for six elements, differences between mean shifts were 0.32 V off, where 0.25 was allowed and predicting no change gives 0.44. That supports a large change's direction, and not its size. The other quantities are unchecked. Measured with Al alone, in other stacks: +40 mV for each 10¹⁴/cm² (Suarez-Segovia et al., IEEE Electron Device Letters), and +0.12 V for 0.56 nm of its oxide (Zheng et al., IEEE Transactions on Electron Devices, 2022). No measured shift was compared for Ga.", "limits": "There is no silicon channel, gate metal or fixed charge, and the layer was put at the interface by hand. The potentials have no explicit long-range electrostatics. PET-MAD's energies favour large dipoles more than r²SCAN's do, so it probably exaggerates differences between layers. The slab's free faces can set its gap. The melt's height is fixed by an assumed volume for each oxide, which the added thickness mostly repeats.", "note": "This is one small glass. Its step scatters from glass to glass by 0.6 to 1.2 V, depending on the layer, so only the mean of many is a prediction. A state's shares are as the DFT code divides it among the atoms, and another division would give other shares.", "zero_of_the_shifts": "The blank only adds HfO₂ to HfO₂, which should shift nothing, yet its vacuum step lies 0.26 ± 0.05 V from that of the stack with no layer, for an unknown cause. So the zero of these shifts is unsure by about that much, and those from the blank were mostly more negative than the measured ones.", "threshold_shift_of_all_cells_V": {"mean": 0.098, "standard_error": 0.073, "cells": 128, "mean_from_the_stack_with_no_layer": 0.363}, "r2SCAN": {"vacuum_step_hafnia_less_silica_eV": -1.962, "slab_gap_eV": 3.869, "highest_filled_state_shares": {"Si": 0.01, "O": 0.94, "Hf": 0.0, "Ga": 0.03, "Al": 0.01}, "lowest_empty_state_shares": {"Si": 0.0, "O": 0.4, "Hf": 0.59, "Ga": 0.01, "Al": 0.0}, "threshold_shift_V": -0.18, "largest_force_left_eV_per_angstrom": 0.498, "dopants": {"Al": {"effective_coordination_number": 4.28, "oxygen_bond_angstrom": 1.792, "share_of_its_oxygens_on_Si": 0.44, "share_of_its_oxygens_on_Hf": 0.33}, "Ga": {"effective_coordination_number": 4.16, "oxygen_bond_angstrom": 1.875, "share_of_its_oxygens_on_Si": 0.2, "share_of_its_oxygens_on_Hf": 0.7}}, "Si_O_Si_bridges": 43, "oxygens_on_one_Si": 10, "O_O_bonds": 0}, "structure_from_the_learned_potentials": {"cell_angstrom": [10.5, 10.5, 29.0], "elements": "Si Si O O O Si O Si Si O O Si O O Si O O O O O O Si O O Si Si Si Si O O O Si O O O O Si O Si O O O O O Si O O O Si O O Si O Si O O Si O O O Si O Si O O O O O Si O Si O Hf O Hf O O O O O O O O O Hf Hf Hf Hf O O O O O O O Hf Hf Hf O O O O O Hf Hf O O O O Hf O Hf O O O Hf O Hf Hf O Hf O O Hf O O O O Hf Hf Hf O Hf O O O O O Hf O Hf O O O Ga O Ga Al Al O O Ga O Ga O Ga O O O O O Ga O O", "tags": "11010011101110000100101101000010011000100000001101111100010111110011101111111111112121212122211211222122222122221212212212121221212111212111122211111111111111111111", "positions_angstrom": [[9.497, 6.757, 11.938], [5.707, 7.522, 9.711], [6.332, 1.3, 5.387], [1.058, 6.828, 14.459], [5.314, 8.679, 8.595], [4.929, 1.329, 6.241], [7.148, 2.157, 12.975], [8.175, 4.431, 10.695], [10.35, 2.965, 12.547], [9.841, 3.925, 7.114], [6.702, 4.064, 11.208], [8.156, 0.899, 12.87], [4.869, 2.151, 11.779], [1.359, 10.039, 5.634], [8.41, 9.022, 7.581], [3.289, 8.158, 5.814], [5.456, 6.79, 6.611], [8.757, 5.942, 10.73], [3.045, 9.826, 7.827], [9.927, 9.384, 7.152], [4.439, 6.599, 10.196], [8.284, 3.799, 7.576], [2.963, 2.324, 10.024], [0.393, 3.732, 13.997], [10.483, 0.13, 6.279], [2.44, 10.034, 13.261], [7.74, 1.018, 6.162], [6.879, 6.454, 7.305], [4.402, 2.863, 6.321], [0.426, 1.409, 7.149], [1.208, 3.039, 11.705], [3.821, 6.833, 6.593], [3.861, 0.31, 5.551], [5.491, 4.249, 13.417], [1.733, 1.858, 15.558], [8.003, 7.577, 6.976], [0.567, 2.962, 7.541], [3.082, 6.84, 8.072], [1.74, 3.369, 10.21], [7.867, 2.301, 7.148], [8.279, 9.181, 9.174], [9.19, 0.723, 5.408], [6.716, 6.516, 8.924], [3.444, 5.372, 5.967], [4.472, 10.071, 8.6], [1.948, 3.514, 6.966], [9.929, 9.14, 16.1], [4.337, 0.083, 10.119], [2.856, 9.693, 6.197], [2.529, 8.465, 12.849], [9.231, 3.669, 11.67], [3.387, 5.749, 9.269], [6.501, 8.298, 10.89], [1.781, 3.395, 15.005], [8.104, 3.951, 9.168], [0.556, 2.949, 9.159], [3.469, 4.04, 6.916], [9.705, 1.543, 12.977], [7.447, 10.14, 6.943], [9.775, 6.611, 16.13], [6.006, 3.17, 12.384], [2.677, 0.543, 12.011], [1.845, 6.986, 12.972], [0.629, 6.777, 11.897], [3.98, 4.497, 8.422], [5.157, 0.792, 7.775], [2.186, 4.955, 10.053], [7.919, 0.074, 11.474], [3.732, 1.293, 11.028], [7.414, 4.981, 6.88], [7.943, 9.093, 10.783], [9.034, 8.289, 11.657], [7.473, 6.575, 19.517], [9.306, 7.892, 19.951], [7.606, 1.36, 19.454], [3.172, 3.617, 14.333], [7.625, 7.947, 17.98], [9.014, 4.263, 15.923], [6.921, 5.502, 17.749], [0.561, 7.845, 18.007], [5.888, 5.354, 19.994], [9.302, 2.493, 20.054], [2.315, 9.564, 23.604], [5.813, 7.88, 19.875], [2.312, 2.879, 22.079], [2.394, 3.72, 18.0], [5.812, 8.128, 22.084], [9.289, 9.133, 18.088], [4.063, 6.725, 21.598], [5.748, 2.609, 19.841], [9.314, 9.56, 23.609], [7.562, 9.247, 21.791], [2.312, 1.503, 23.551], [4.104, 7.654, 17.97], [3.972, 10.238, 17.946], [4.065, 0.214, 23.176], [2.3, 9.09, 18.365], [0.325, 0.399, 15.634], [2.313, 6.754, 23.554], [0.563, 9.247, 21.788], [0.566, 6.726, 21.597], [9.306, 0.094, 19.452], [0.563, 3.997, 21.786], [5.813, 2.88, 22.079], [7.564, 0.213, 23.177], [2.311, 4.312, 23.605], [7.561, 6.727, 21.598], [2.078, 5.377, 19.192], [4.062, 1.476, 21.595], [7.563, 5.463, 23.177], [0.565, 1.475, 21.593], [9.313, 2.879, 22.078], [9.322, 5.545, 18.86], [5.814, 4.308, 23.608], [5.876, 0.123, 19.519], [4.063, 5.463, 23.179], [7.564, 1.475, 21.594], [5.861, 9.12, 18.141], [0.564, 5.463, 23.176], [9.314, 6.75, 23.551], [0.522, 1.346, 19.481], [4.063, 3.998, 21.79], [2.32, 7.804, 19.954], [9.313, 8.129, 22.082], [2.27, 8.552, 16.261], [4.066, 9.25, 21.787], [9.313, 1.499, 23.547], [2.341, 2.644, 19.872], [2.314, 8.13, 22.081], [4.014, 1.226, 19.454], [0.564, 0.214, 23.175], [4.258, 4.628, 18.22], [4.09, 6.283, 19.473], [0.786, 0.019, 17.735], [5.812, 9.557, 23.613], [3.645, 2.133, 17.616], [9.314, 4.31, 23.606], [2.276, 0.092, 19.779], [4.193, 0.686, 16.035], [0.411, 2.776, 18.03], [0.46, 6.526, 19.538], [5.814, 1.498, 23.546], [7.564, 3.998, 21.788], [5.81, 6.749, 23.554], [6.035, 4.027, 18.574], [4.347, 6.271, 15.204], [10.042, 5.445, 14.668], [0.627, 7.775, 15.962], [4.071, 5.097, 13.938], [5.238, 9.23, 16.144], [1.587, 4.398, 16.272], [4.017, 7.794, 15.961], [7.982, 10.457, 14.169], [7.491, 0.645, 15.768], [7.564, 10.399, 17.542], [9.271, 2.948, 17.156], [0.98, 10.18, 13.947], [5.896, 1.476, 15.831], [3.568, 10.448, 14.349], [9.028, 6.068, 13.322], [2.963, 5.88, 12.821], [8.582, 5.637, 17.056], [9.188, 1.475, 16.044], [7.593, 2.817, 18.031]]}, "structure_after_r2SCAN": {"cell_angstrom": [10.5, 10.5, 29.0], "elements": "Si Si O O O Si O Si Si O O Si O O Si O O O O O O Si O O Si Si Si Si O O O Si O O O O Si O Si O O O O O Si O O O Si O O Si O Si O O Si O O O Si O Si O O O O O Si O Si O Hf O Hf O O O O O O O O O Hf Hf Hf Hf O O O O O O O Hf Hf Hf O O O O O Hf Hf O O O O Hf O Hf O O O Hf O Hf Hf O Hf O O Hf O O O O Hf Hf Hf O Hf O O O O O Hf O Hf O O O Ga O Ga Al Al O O Ga O Ga O Ga O O O O O Ga O O", "tags": "11010011101110000100101101000010011000100000001101111100010111110011101111111111112121212122211211222122222122221212212212121221212111212111122211111111111111111111", "positions_angstrom": [[9.324, 6.746, 11.938], [5.692, 7.518, 9.701], [6.332, 1.3, 5.387], [0.832, 6.824, 14.393], [5.314, 8.679, 8.595], [4.929, 1.329, 6.241], [7.014, 2.168, 12.985], [8.003, 4.424, 10.679], [10.229, 3.02, 12.486], [9.841, 3.925, 7.114], [6.53, 3.998, 11.169], [8.041, 0.954, 12.821], [4.724, 2.05, 11.866], [1.359, 10.039, 5.634], [8.41, 9.022, 7.581], [3.289, 8.158, 5.814], [5.456, 6.79, 6.611], [8.535, 5.944, 10.764], [3.045, 9.826, 7.827], [9.927, 9.384, 7.152], [4.434, 6.588, 10.198], [8.284, 3.799, 7.576], [2.931, 2.342, 10.048], [0.188, 3.805, 13.904], [10.483, 0.13, 6.279], [2.18, 9.913, 13.084], [7.74, 1.018, 6.162], [6.879, 6.454, 7.305], [4.402, 2.863, 6.321], [0.426, 1.409, 7.149], [1.1, 3.061, 11.681], [3.821, 6.833, 6.593], [3.861, 0.31, 5.551], [5.261, 4.212, 13.393], [1.211, 1.76, 15.337], [8.003, 7.577, 6.976], [0.567, 2.962, 7.541], [3.082, 6.84, 8.072], [1.712, 3.389, 10.208], [7.867, 2.301, 7.148], [8.279, 9.181, 9.174], [9.19, 0.723, 5.408], [6.716, 6.516, 8.924], [3.444, 5.372, 5.967], [4.472, 10.071, 8.6], [1.948, 3.514, 6.966], [9.63, 9.201, 15.921], [4.317, 0.077, 10.115], [2.856, 9.693, 6.197], [2.369, 8.334, 12.723], [9.056, 3.628, 11.636], [3.381, 5.748, 9.262], [6.465, 8.312, 10.886], [1.479, 3.321, 14.95], [8.104, 3.951, 9.168], [0.556, 2.949, 9.159], [3.469, 4.04, 6.916], [9.607, 1.587, 13.014], [7.447, 10.14, 6.943], [9.5, 6.677, 16.04], [5.827, 3.145, 12.377], [2.489, 0.433, 11.855], [1.649, 6.877, 12.924], [0.447, 6.646, 11.836], [3.98, 4.497, 8.422], [5.157, 0.792, 7.775], [2.169, 4.964, 10.041], [7.847, 0.095, 11.461], [3.624, 1.236, 11.014], [7.414, 4.981, 6.88], [7.898, 9.1, 10.762], [8.972, 8.31, 11.662], [7.1, 6.657, 19.367], [8.925, 7.964, 19.817], [7.203, 1.434, 19.319], [2.962, 3.47, 14.438], [7.282, 8.026, 17.82], [8.684, 4.357, 15.832], [6.54, 5.6, 17.602], [0.186, 7.918, 17.881], [5.523, 5.428, 19.86], [8.891, 2.574, 19.9], [1.914, 9.618, 23.465], [5.445, 7.956, 19.74], [1.912, 2.934, 21.939], [2.03, 3.78, 17.926], [5.411, 8.183, 21.945], [8.964, 9.254, 17.954], [3.662, 6.78, 21.459], [5.341, 2.681, 19.716], [8.913, 9.614, 23.47], [7.162, 9.302, 21.652], [1.911, 1.558, 23.412], [3.771, 7.686, 17.851], [3.587, 10.289, 17.812], [3.664, 0.269, 23.037], [1.877, 9.193, 18.234], [-0.316, 0.424, 15.082], [1.912, 6.808, 23.414], [0.162, 9.302, 21.649], [0.165, 6.781, 21.458], [8.876, 0.157, 19.377], [0.162, 4.052, 21.646], [5.412, 2.935, 21.939], [7.163, 0.268, 23.038], [1.91, 4.367, 23.466], [7.161, 6.782, 21.459], [1.701, 5.463, 19.065], [3.661, 1.531, 21.455], [7.163, 5.518, 23.038], [0.165, 1.53, 21.454], [8.912, 2.934, 21.939], [8.945, 5.624, 18.699], [5.414, 4.363, 23.468], [5.483, 0.194, 19.371], [3.662, 5.518, 23.04], [7.164, 1.53, 21.455], [5.501, 9.175, 18.003], [0.163, 5.518, 23.037], [8.913, 6.805, 23.412], [0.116, 1.387, 19.336], [3.663, 4.052, 21.651], [1.932, 7.89, 19.816], [8.912, 8.184, 21.943], [1.949, 8.578, 16.158], [3.666, 9.304, 21.648], [8.912, 1.554, 23.408], [1.976, 2.71, 19.753], [1.914, 8.184, 21.942], [3.628, 1.284, 19.313], [0.163, 0.269, 23.035], [3.885, 4.682, 18.113], [3.708, 6.346, 19.346], [0.297, 0.042, 17.685], [5.412, 9.612, 23.473], [3.229, 2.174, 17.458], [8.913, 4.365, 23.466], [1.899, 0.172, 19.66], [3.794, 0.702, 15.89], [0.056, 2.877, 17.963], [0.07, 6.601, 19.395], [5.414, 1.552, 23.406], [7.163, 4.052, 21.649], [5.41, 6.803, 23.414], [5.668, 4.111, 18.444], [4.036, 6.229, 15.189], [9.818, 5.438, 14.66], [0.323, 7.847, 15.825], [3.82, 4.991, 13.983], [4.878, 9.248, 16.026], [1.227, 4.368, 16.16], [3.68, 7.785, 15.886], [8.02, 10.578, 14.202], [7.152, 0.824, 15.714], [7.19, 10.488, 17.421], [8.911, 3.091, 17.129], [0.665, 10.007, 13.65], [5.504, 1.474, 15.616], [3.197, 10.394, 14.24], [8.817, 6.1, 13.317], [2.713, 5.71, 12.828], [8.186, 5.787, 16.884], [8.801, 1.627, 16.032], [7.178, 2.906, 17.911]]}, "run_times": ["melt and quench of 2 cells with the learned potential PET-MAD, 64 runs (164 atoms): 2,758 to 4,999 s each on 4 vCPUs (AMD EPYC, Intel Xeon).", "r²SCAN relaxation, 128 runs (164 atoms): 114 to 558 s each on 16 vCPUs (AMD EPYC, Intel Xeon).", "HSE06 single point, 4 runs (164 atoms): 427 to 525 s each on 16 vCPUs (AMD EPYC)."]}